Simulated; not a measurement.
{"formula": "C19H15BINO2", "space_group": "P-1", "property": "electric field gradients and quadrupole couplings", "method": {"name": "r²SCAN+rVV10", "program": "dft", "known_error": "In our tests on 74 crystals, 83 quadrupole couplings of various elements lay typically 10% from the measured ones, and within 25% four times in five, though small ones can be far off."}, "notes": ["The gradients are for atoms at rest. Vzz is the tensor's principal value of largest size. A coupling is the size of eQVzz/h, for the isotope's tabulated quadrupole moment Q (Stone, IAEA, INDC(NDS)-0833, 2021). A site's number counts its element's sites in the structure's order.", "Spin–orbit coupling is left out, which can move the gradients at and beside I. In our tests it moved some heavy elements' by next to nothing, and Bi's in Bi₂Se₃ by over half.", "Our tests had no ²H, and no ¹⁴N in a molecule. Where water or a CH₃, NH₃ or NH₄ group turns, a measured coupling is an average, and can be far smaller.", "The remaining notes are on the crystal's structure and ground state.", "In a crystal of molecules, the gap in r²SCAN+rVV10 was typically 35 to 45% narrower than by G₀W₀ in our tests."], "values": {"sites": {"C1": {"Vzz_1e21_V_per_m2": 2.46, "asymmetry": 0.27}, "C2": {"Vzz_1e21_V_per_m2": 3.34, "asymmetry": 0.14}, "C3": {"Vzz_1e21_V_per_m2": 3.28, "asymmetry": 0.18}, "C4": {"Vzz_1e21_V_per_m2": 2.77, "asymmetry": 0.25}, "C5": {"Vzz_1e21_V_per_m2": 2.54, "asymmetry": 0.25}, "C6": {"Vzz_1e21_V_per_m2": -3.32, "asymmetry": 0.38}, "C7": {"Vzz_1e21_V_per_m2": 2.63, "asymmetry": 0.33}, "C8": {"Vzz_1e21_V_per_m2": 3.35, "asymmetry": 0.12}, "C9": {"Vzz_1e21_V_per_m2": 3.65, "asymmetry": 0.49}, "C10": {"Vzz_1e21_V_per_m2": 2.99, "asymmetry": 0.32}, "C11": {"Vzz_1e21_V_per_m2": 2.79, "asymmetry": 0.73}, "C12": {"Vzz_1e21_V_per_m2": 2.7, "asymmetry": 0.17}, "C13": {"Vzz_1e21_V_per_m2": 3.05, "asymmetry": 0.18}, "C14": {"Vzz_1e21_V_per_m2": 3.29, "asymmetry": 0.19}, "C15": {"Vzz_1e21_V_per_m2": 3.99, "asymmetry": 0.01}, "C16": {"Vzz_1e21_V_per_m2": 2.84, "asymmetry": 0.38}, "C17": {"Vzz_1e21_V_per_m2": 2.77, "asymmetry": 0.68}, "C18": {"Vzz_1e21_V_per_m2": 2.7, "asymmetry": 0.2}, "C19": {"Vzz_1e21_V_per_m2": 2.67, "asymmetry": 0.35}, "H1": {"Vzz_1e21_V_per_m2": 2.88, "asymmetry": 0.07, "isotope": "2H", "quadrupole_coupling_size_MHz": 0.199, "highest_NQR_line_MHz": 0.153}, "H2": {"Vzz_1e21_V_per_m2": 2.9, "asymmetry": 0.07, "isotope": "2H", "quadrupole_coupling_size_MHz": 0.201, "highest_NQR_line_MHz": 0.154}, "H3": {"Vzz_1e21_V_per_m2": 2.86, "asymmetry": 0.06, "isotope": "2H", "quadrupole_coupling_size_MHz": 0.198, "highest_NQR_line_MHz": 0.151}, "H4": {"Vzz_1e21_V_per_m2": 2.82, "asymmetry": 0.07, "isotope": "2H", "quadrupole_coupling_size_MHz": 0.195, "highest_NQR_line_MHz": 0.15}, "H5": {"Vzz_1e21_V_per_m2": 2.85, "asymmetry": 0.07, "isotope": "2H", "quadrupole_coupling_size_MHz": 0.197, "highest_NQR_line_MHz": 0.151}, "H6": {"Vzz_1e21_V_per_m2": 2.86, "asymmetry": 0.08, "isotope": "2H", "quadrupole_coupling_size_MHz": 0.198, "highest_NQR_line_MHz": 0.152}, "H7": {"Vzz_1e21_V_per_m2": 2.82, "asymmetry": 0.06, "isotope": "2H", "quadrupole_coupling_size_MHz": 0.195, "highest_NQR_line_MHz": 0.149}, "H8": {"Vzz_1e21_V_per_m2": 2.85, "asymmetry": 0.05, "isotope": "2H", "quadrupole_coupling_size_MHz": 0.197, "highest_NQR_line_MHz": 0.15}, "H9": {"Vzz_1e21_V_per_m2": 2.88, "asymmetry": 0.06, "isotope": "2H", "quadrupole_coupling_size_MHz": 0.199, "highest_NQR_line_MHz": 0.152}, "H10": {"Vzz_1e21_V_per_m2": 2.88, "asymmetry": 0.05, "isotope": "2H", "quadrupole_coupling_size_MHz": 0.199, "highest_NQR_line_MHz": 0.152}, "H11": {"Vzz_1e21_V_per_m2": 2.24, "asymmetry": 0.07, "isotope": "2H", "quadrupole_coupling_size_MHz": 0.155, "highest_NQR_line_MHz": 0.119}, "H12": {"Vzz_1e21_V_per_m2": 2.68, "asymmetry": 0.04, "isotope": "2H", "quadrupole_coupling_size_MHz": 0.185, "highest_NQR_line_MHz": 0.141}, "H13": {"Vzz_1e21_V_per_m2": 2.82, "asymmetry": 0.06, "isotope": "2H", "quadrupole_coupling_size_MHz": 0.195, "highest_NQR_line_MHz": 0.149}, "H14": {"Vzz_1e21_V_per_m2": 3.2, "asymmetry": 0.08, "isotope": "2H", "quadrupole_coupling_size_MHz": 0.221, "highest_NQR_line_MHz": 0.17}, "H15": {"Vzz_1e21_V_per_m2": 2.86, "asymmetry": 0.06, "isotope": "2H", "quadrupole_coupling_size_MHz": 0.197, "highest_NQR_line_MHz": 0.151}, "B": {"Vzz_1e21_V_per_m2": 3.02, "asymmetry": 0.3, "isotope": "11B", "quadrupole_coupling_size_MHz": 2.96, "highest_NQR_line_MHz": 1.5}, "O1": {"Vzz_1e21_V_per_m2": 9.96, "asymmetry": 0.07, "isotope": "17O", "quadrupole_coupling_size_MHz": 6.16, "highest_NQR_line_MHz": 1.85}, "O2": {"Vzz_1e21_V_per_m2": 8.65, "asymmetry": 0.29, "isotope": "17O", "quadrupole_coupling_size_MHz": 5.35, "highest_NQR_line_MHz": 1.58}, "N": {"Vzz_1e21_V_per_m2": -7.18, "asymmetry": 0.04, "isotope": "14N", "quadrupole_coupling_size_MHz": 3.55, "highest_NQR_line_MHz": 2.7}, "I": {"Vzz_1e21_V_per_m2": 105, "asymmetry": 0.06, "Vzz_axis": "towards a neighbouring C", "isotope": "127I", "quadrupole_coupling_size_MHz": 1751, "highest_NQR_line_MHz": 525}}}, "structure": {"cell": {"a": 7.21, "b": 10.883, "c": 11.531, "alpha": 108.98, "beta": 102.67, "gamma": 97.83}, "sites": [["C", "2i", -0.0049, 0.0143, 0.3333], ["C", "2i", 0.0344, 0.1562, 0.175], ["C", "2i", 0.0525, 0.3518, 0.7947], ["C", "2i", 0.0708, 0.4877, 0.8096], ["C", "2i", 0.104, 0.8249, 0.7573], ["C", "2i", 0.1214, 0.8961, 0.6783], ["C", "2i", 0.1421, 0.3159, 0.8922], ["C", "2i", 0.1314, -0.003, 0.2643], ["C", "2i", 0.1546, 0.0671, 0.184], ["C", "2i", 0.1792, 0.5857, 0.9227], ["C", "2i", 0.255, 0.4147, 0.0107], ["C", "2i", 0.2743, 0.5525, 0.0261], ["C", "2i", 0.3127, 0.3413, 0.5471], ["C", "2i", 0.3391, 0.4798, 0.5714], ["C", "2i", 0.3867, 0.6486, 0.143], ["C", "2i", 0.4027, 0.2978, 0.6388], ["C", "2i", 0.45, 0.4694, 0.2169], ["C", "2i", 0.477, 0.6097, 0.2408], ["C", "2i", 0.4554, 0.5719, 0.6854], ["H", "2i", -0.0204, 0.958, 0.3941], ["H", "2i", -0.0019, 0.5133, 0.7306], ["H", "2i", 0.0338, 0.7242, 0.2959], ["H", "2i", 0.0476, 0.212, 0.1133], ["H", "2i", 0.1298, 0.2122, 0.8814], ["H", "2i", 0.1968, 0.7561, 0.7663], ["H", "2i", 0.1963, 0.6907, 0.9374], ["H", "2i", 0.2218, 0.9266, 0.2726], ["H", "2i", 0.222, 0.2704, 0.4552], ["H", "2i", 0.2679, 0.513, 0.4976], ["H", "2i", 0.3502, 0.2176, 0.0747], ["H", "2i", 0.4038, 0.7535, 0.1567], ["H", "2i", 0.382, 0.192, 0.622], ["H", "2i", 0.464, 0.9111, 0.0399], ["H", "2i", 0.4783, 0.6777, 0.7033], ["B", "2i", 0.3073, 0.04, 0.1052], ["O", "2i", 0.3684, 0.9243, 0.0895], ["O", "2i", 0.3786, 0.1254, 0.0527], ["N", "2i", 0.3413, 0.3763, 0.1047], ["I", "2i", 0.3211, 0.8623, 0.5691]], "relaxed_in": "r²SCAN+rVV10", "starting_structure": "a measured one from the Crystallography Open Database"}, "ground_state": {"method": "r²SCAN+rVV10", "program": "dft", "energy_above_hull_meV_per_atom": 208, "magnetic_order": "none"}, "notes_on_the_results": {"notes": ["By Löwdin's projections, I's p orbital along the axis of Vzz holds 1.11 electrons, and the two across it 1.94 each on average. These counts move charge from anions to cations, so they compare only between sites with like neighbours, and to about 0.03 electron. In our tests such counts followed large changes of a gradient, but not always those of about 10%.", "The remaining notes are on the crystal's structure and ground state.", "Its volume ends 9% smaller than in the measured structure from which it began. The calculation leaves out thermal and zero-point expansion."]}, "run_times": {"this_property": ["r²SCAN+rVV10 single point with electric field gradients (78 atoms, 45 k-points): 39 s on 16 vCPUs (Intel Xeon).", "r²SCAN+rVV10 single point (78 atoms, 45 k-points): 50 s on 16 vCPUs (Intel Xeon).", "Together these used 24 vCPU-minutes."]}}